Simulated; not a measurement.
{"formula": "BiIrTe", "space_group": "P2_13", "property": "elastic stiffness", "method": {"name": "r²SCAN, from the stresses under strains of about 1% with the atoms relaxed, at 0 K", "program": "dft", "known_error": "In our tests of r²SCAN on semiconductors and insulators without moments, the bulk modulus was typically 6% from the measured one (167 crystals), and the shear modulus 4%, mostly too high (57)."}, "notes": ["The constants are the independent ones, in Voigt's notation.", "The first three moduli are a polycrystal's, as Hill's means of Reuss's and Voigt's bounds, and they give the sound speeds and the Debye temperature. The hydrostatic bulk modulus is a single crystal's, in the limit of zero pressure. The minimum conductivity is Cahill's estimate of what vibrations alone would carry in the same solid fully disordered, at high temperature, and isn't the crystal's.", "An elastically stable crystal can still have unstable vibrations.", "The values leave out spin–orbit coupling.", "The remaining notes are on the crystal's structure and ground state.", "With spin–orbit coupling a gap in r²SCAN is usually too narrow, so it needn't be nearer the real one than the gap without."], "caution": "The crystal's structure or ground state is in some doubt; see the notes after the results.", "structure": {"cell": {"a": 6.568}, "sites": [["Bi", "4a", 0.3688, 0.3688, 0.3688], ["Ir", "4a", 0.0067, 0.0067, 0.0067], ["Te", "4a", 0.6254, 0.6254, 0.6254]], "relaxed_in": "r²SCAN", "starting_structure": "a calculated one from the Alexandria database"}, "values": {"bulk_modulus_GPa": 120, "shear_modulus_GPa": 74.6, "young_modulus_GPa": 185, "poisson_ratio": 0.24, "elastically_stable": true, "elastic_constants_GPa": {"C11": 242, "C12": 59.0, "C44": 65.2}, "density_g_per_cm3": 12.4, "hydrostatic_bulk_modulus_GPa": 120, "bulk_modulus_bounds_GPa": [120, 120], "shear_modulus_bounds_GPa": [73.6, 75.7], "universal_anisotropy_index": 0.14, "bulk_over_shear_modulus": 1.61, "young_moduli_along_x_y_z_GPa": [219, 219, 219], "linear_compressibilities_along_x_y_z_per_TPa": [2.78, 2.78, 2.78], "longitudinal_sound_speed_km_per_s": 4.21, "transverse_sound_speed_km_per_s": 2.45, "mean_sound_speed_km_per_s": 2.72, "debye_temperature_K": 282, "minimum_lattice_thermal_conductivity_W_per_m_K": 0.62}, "measured": ["Measured on IrBiTe (pyrite type, Pa-3): density 12.79 g/cm³ (298 K, X-ray density)."], "ground_state": {"method": "r²SCAN", "program": "dft", "energy_above_hull_meV_per_atom": 0, "magnetic_order": "none"}, "notes_on_the_results": {"notes": ["The remaining notes are on the crystal's structure and ground state.", "Without spin–orbit coupling, a narrow gap in r²SCAN of a compound of Sb, Te, Hg or Tl can be too wide as well as too narrow."]}, "run_times": {"this_property": ["r²SCAN relaxation in a fixed cell for the elastic constants, 2 runs (12 atoms, 250 k-points, 4 steps): 47 to 54 s each on 16 vCPUs (AMD EPYC)."]}}